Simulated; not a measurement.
{"formula": "C6H22B10Ge2", "space_group": "P2/c", "property": "electric field gradients and quadrupole couplings", "method": {"name": "r²SCAN+rVV10", "program": "dft", "known_error": "In our tests on 74 crystals, 83 quadrupole couplings of various elements lay typically 10% from the measured ones, and within 25% four times in five, though small ones can be far off."}, "notes": ["The gradients are for atoms at rest. Vzz is the tensor's principal value of largest size. A coupling is the size of eQVzz/h, for the isotope's tabulated quadrupole moment Q (Stone, IAEA, INDC(NDS)-0833, 2021). A site's number counts its element's sites in the structure's order.", "Our tests had no ²H. Where water or a CH₃, NH₃ or NH₄ group turns, a measured coupling is an average, and can be far smaller.", "The remaining notes are on the crystal's structure and ground state.", "In a crystal of molecules, the gap in r²SCAN+rVV10 was typically 35 to 45% narrower than by G₀W₀ in our tests."], "caution": "Some of these results are doubtful; see the notes after them.", "structure": {"cell": {"a": 6.667, "b": 8.567, "c": 13.669, "beta": 112.08}, "sites": [["Ge", "4g", 0.0122, 0.222, 0.3413], ["B", "4g", 0.0084, 0.2249, 0.8164], ["B", "4g", 0.1292, 0.3921, 0.6645], ["B", "4g", 0.1566, 0.3923, 0.8801], ["B", "4g", 0.2287, 0.5051, 0.2857], ["B", "4g", 0.2334, 0.2889, 0.7866], ["C", "4g", 0.0079, 0.4547, 0.3131], ["C", "4g", 0.2423, 0.1635, 0.13], ["C", "4g", 0.2846, 0.1659, 0.4532], ["H", "4g", 0.0144, 0.1079, 0.8642], ["H", "4g", 0.2186, 0.409, 0.6048], ["H", "4g", 0.1975, 0.1452, 0.0455], ["H", "4g", 0.3115, 0.0562, 0.172], ["H", "4g", 0.2655, 0.4098, 0.9707], ["H", "4g", 0.3503, 0.0611, 0.4311], ["H", "4g", 0.2577, 0.1437, 0.5258], ["H", "4g", 0.3631, 0.2558, 0.1562], ["H", "4g", 0.3758, 0.4168, 0.3091], ["H", "4g", 0.3994, 0.2194, 0.8128], ["H", "4g", 0.4012, 0.2606, 0.4668]], "relaxed_in": "r²SCAN+rVV10", "starting_structure": "a measured one from the Crystallography Open Database"}, "values": {"sites": {"Ge": {"Vzz_1e21_V_per_m2": 15.5, "asymmetry": 0.26, "isotope": "73Ge", "quadrupole_coupling_size_MHz": 73.4, "highest_NQR_line_MHz": 12.2}, "B1": {"Vzz_1e21_V_per_m2": -1.07, "asymmetry": 0.06, "Vzz_axis": "towards a neighbouring H", "isotope": "11B", "quadrupole_coupling_size_MHz": 1.05, "highest_NQR_line_MHz": 0.523}, "B2": {"Vzz_1e21_V_per_m2": -1.51, "asymmetry": 0.49, "Vzz_axis": "towards a neighbouring H", "isotope": "11B", "quadrupole_coupling_size_MHz": 1.48, "highest_NQR_line_MHz": 0.768}, "B3": {"Vzz_1e21_V_per_m2": -1.47, "asymmetry": 0.49, "Vzz_axis": "towards a neighbouring H", "isotope": "11B", "quadrupole_coupling_size_MHz": 1.45, "highest_NQR_line_MHz": 0.752}, "B4": {"Vzz_1e21_V_per_m2": -1.68, "asymmetry": 0.15, "Vzz_axis": "at 15° to the line to its nearest atom, an H", "isotope": "11B", "quadrupole_coupling_size_MHz": 1.65, "highest_NQR_line_MHz": 0.829}, "B5": {"Vzz_1e21_V_per_m2": -1.26, "asymmetry": 0.14, "Vzz_axis": "towards a neighbouring H", "isotope": "11B", "quadrupole_coupling_size_MHz": 1.24, "highest_NQR_line_MHz": 0.622}, "C1": {"Vzz_1e21_V_per_m2": -2.61, "asymmetry": 0.91}, "C2": {"Vzz_1e21_V_per_m2": 0.46, "asymmetry": 0.25}, "C3": {"Vzz_1e21_V_per_m2": 0.51, "asymmetry": 0.13}, "H1": {"Vzz_1e21_V_per_m2": 2.06, "asymmetry": 0.01, "isotope": "2H", "quadrupole_coupling_size_MHz": 0.142, "highest_NQR_line_MHz": 0.107}, "H2": {"Vzz_1e21_V_per_m2": 2.02, "asymmetry": 0.03, "isotope": "2H", "quadrupole_coupling_size_MHz": 0.14, "highest_NQR_line_MHz": 0.106}, "H3": {"Vzz_1e21_V_per_m2": 2.86, "asymmetry": 0.01, "isotope": "2H", "quadrupole_coupling_size_MHz": 0.197, "highest_NQR_line_MHz": 0.149}, "H4": {"Vzz_1e21_V_per_m2": 2.86, "asymmetry": 0.02, "isotope": "2H", "quadrupole_coupling_size_MHz": 0.198, "highest_NQR_line_MHz": 0.149}, "H5": {"Vzz_1e21_V_per_m2": 2.03, "asymmetry": 0.03, "isotope": "2H", "quadrupole_coupling_size_MHz": 0.14, "highest_NQR_line_MHz": 0.106}, "H6": {"Vzz_1e21_V_per_m2": 2.86, "asymmetry": 0.01, "isotope": "2H", "quadrupole_coupling_size_MHz": 0.198, "highest_NQR_line_MHz": 0.149}, "H7": {"Vzz_1e21_V_per_m2": 2.87, "asymmetry": 0.01, "isotope": "2H", "quadrupole_coupling_size_MHz": 0.198, "highest_NQR_line_MHz": 0.149}, "H8": {"Vzz_1e21_V_per_m2": 2.89, "asymmetry": 0.01, "isotope": "2H", "quadrupole_coupling_size_MHz": 0.2, "highest_NQR_line_MHz": 0.151}, "H9": {"Vzz_1e21_V_per_m2": 2.05, "asymmetry": 0.01, "isotope": "2H", "quadrupole_coupling_size_MHz": 0.142, "highest_NQR_line_MHz": 0.107}, "H10": {"Vzz_1e21_V_per_m2": 2.04, "asymmetry": 0.0, "isotope": "2H", "quadrupole_coupling_size_MHz": 0.141, "highest_NQR_line_MHz": 0.106}, "H11": {"Vzz_1e21_V_per_m2": 2.87, "asymmetry": 0.01, "isotope": "2H", "quadrupole_coupling_size_MHz": 0.198, "highest_NQR_line_MHz": 0.149}}}, "ground_state": {"method": "r²SCAN+rVV10", "program": "dft", "energy_above_hull_meV_per_atom": 78, "magnetic_order": "none"}, "notes_on_the_results": {"notes": ["By Löwdin's projections, B2's p orbital along the axis of Vzz holds 0.98 electrons, and the two across it 0.68 each on average; B3's p orbital along the axis of Vzz holds 0.98 electrons, and the two across it 0.68 each on average; B4's p orbital along the axis of Vzz holds 0.98 electrons, and the two across it 0.65 each on average. These counts move charge from anions to cations, so they compare only between sites with like neighbours, and to about 0.03 electron. In our tests such counts followed large changes of a gradient, but not always those of about 10%.", "Where the asymmetry is near 1, Vzz's sign and axis say little.", "The remaining notes are on the crystal's structure and ground state.", "Its volume ends 9% smaller than in the measured structure from which it began. The calculation leaves out thermal and zero-point expansion."]}, "run_times": {"this_property": ["r²SCAN+rVV10 single point with electric field gradients (80 atoms, 60 k-points): 29 s on 16 vCPUs (Intel Xeon).", "r²SCAN+rVV10 single point (80 atoms, 60 k-points): 22 s on 16 vCPUs (AMD EPYC).", "Together these used 14 vCPU-minutes."]}}